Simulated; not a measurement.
{"formula": "TaWNi6", "space_group": "Pmm2", "property": "orbital make-up of the electronic states", "method": {"name": "r²SCAN, with Löwdin's projections of the states", "program": "our DFT code", "known_error": "In our tests on 61 crystals, our DFT code and VASP agreed within 0.05 eV on a centre and 1 point on a share nine times in ten, but another choice of orbitals often changes a share by 10 to 60% of itself, and typically moves a centre by 0.1 eV, or by 0.3 for an early metal's d and 0.7 for a metal's p."}, "notes": ["Our DFT code projects the states on free atoms' orbitals, made orthogonal by Löwdin's method, and our own script averages over energy, so counts and shares are approximate.", "A shell's centre is the mean energy of the middle 80% of its filled states, over all its element's atoms, and its marks are the means around their 10% and 90% points. Its count includes its share of the bonds, so a formally empty shell has one too.", "Energies are from the Fermi level, and states are counted down to −12 eV, or −17 for Ta 5d and W 5d. A shell may have gaps between its marks, so its centre is a mean and needn't be a level. Weight in a distant band can pull a mark far out, and the centre too.", "Densities of states are of both spins, and are converged to about 5%, except beside narrow peaks and in dips. Those at the Fermi level are averaged over about 0.1 eV, so beside a steep edge they take in its tail.", "The rest of the states lies in shells that aren't named, such as most elements' outer s, or in no orbital, as between the atoms. Most metals' empty p shells aren't projected on, so their neighbours' counts and shares take in part of that weight.", "These states are calculated without spin–orbit coupling, which would split Ta 5d and W 5d."], "structure": {"cell": {"a": 4.212, "b": 5.02, "c": 4.454}, "sites": [["Ta", "1a", 0, 0, 0], ["W", "1d", 0.5, 0.5, 0.3034], ["Ni", "1b", 0, 0.5, 0.987], ["Ni", "1c", 0.5, 0, 0.3304], ["Ni", "2g", 0, 0.2556, 0.4929], ["Ni", "2h", 0.5, 0.2535, 0.8096]], "relaxed_in": "r²SCAN", "starting_structure": "a calculated one, made by putting other elements into a structure from the Materials Project or the Crystallography Open Database and relaxing it with the learned potential PET-OMat"}, "values": {"filled_shells": {"Ta 5d": {"electrons_per_atom": 4.1, "centre_eV": -3.44, "lower_mark_eV": -5.5, "upper_mark_eV": -1.0}, "W 5d": {"electrons_per_atom": 5.1, "centre_eV": -3.52, "lower_mark_eV": -5.5, "upper_mark_eV": -0.9}, "Ni 3d": {"electrons_per_atom": 8.8, "centre_eV": -2.35, "lower_mark_eV": -4.3, "upper_mark_eV": -0.9}}, "states_at_the_fermi_level_per_eV_per_atom": 0.56, "mean_states_per_eV_per_atom_in_ranges_from_the_fermi_level": {"−1.5 to 0 eV": 1.32, "−0.3 to 0 eV": 0.65, "0 to 0.3 eV": 0.54, "0 to 1.5 eV": 0.6}, "shares_at_the_fermi_level_percent": {"Ni 3d": 58, "W 5d": 19, "Ta 5d": 9, "the rest": 14}, "states_at_the_fermi_level_per_eV_per_atom_of_its_element": {"Ta 5d": 0.38, "W 5d": 0.87, "Ni 3d": 0.43}}, "ground_state": {"method": "r²SCAN", "program": "our DFT code", "energy_above_hull_meV_per_atom": 0, "magnetic_order": "none"}, "notes_on_the_results": {"notes": ["Within 1.5 eV of the Fermi level the density of states, per eV and atom and averaged over about 0.1 eV, is highest (2.37) at −1.35 eV. Within 1.5 eV of the Fermi level it is lowest (0.47) at +1.20 eV."]}, "run_times": {"this_property": ["Our DFT code, r²SCAN single point with density of states (8 atoms, 504 k-points, 3,120-point k-mesh for the density of states): 51 s on 16 vCPUs (AMD EPYC)."]}}